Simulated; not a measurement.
{"formula": "Mg3Cr3O8", "space_group": "R-3m", "property": "magnetocrystalline anisotropy and orbital moments", "method": {"name": "r²SCAN with spin–orbit coupling, by second variation with a local stand-in for r²SCAN's exchange–correlation kernel in the spins' response", "program": "dft", "known_error": "On 20 ferromagnetic metals in our tests, given their measured structures and orders, it had the measured easy direction for 15 and the anisotropy constant within a factor of two for 10, but another order can reverse its sign."}, "notes": ["The finest k-mesh has 2,744 points, with 88 empty bands and a smearing of 0.1 eV.", "The remaining notes are on the crystal's structure and ground state.", "r²SCAN+U can choose the wrong magnetic order, or give one to a crystal that really has none."], "caution": "The crystal's structure or ground state is in some doubt; see the notes after the results.", "structure": {"cell": {"a": 5.9, "c": 14.407}, "sites": [["Mg", "3a", 0, 0, 0], ["Mg", "6c", 0, 0, 0.3789], ["Cr", "9d", 0.5, 0, 0.5], ["O", "6c", 0, 0, 0.2405], ["O", "18h", 0.1531, 0.8469, 0.0924]], "relaxed_in": "r²SCAN+U (U = 1 eV on Cr)", "starting_structure": "a calculated one from the Alexandria database"}, "values": {"anisotropy_constant_MJ_per_m3": null}, "ground_state": {"method": "r²SCAN+U", "program": "dft", "energy_above_hull_meV_per_atom": 19, "magnetic_order": "ferromagnetic"}, "notes_on_the_results": {"notes": ["None of the figures below is given as a value, since it is an oxide or a halide that comes out as a metal, which is often false and then spoils the anisotropy.", "Spin–orbit coupling is added to the collinear state by second variation. In r²SCAN the spin moments within atomic spheres are Cr 2.22 μB. This calculation leaves out the U, so its moments and gap differ from the ground state's. The net spin moment gives μ₀M = 0.64 T.", "The spins come out lying in the plane at right angles to c. Along c they cost 0.0239 meV per magnetic atom more, so K = −0.079 MJ/m³, to within about 0.011 from the k-points and their smearing.", "Orbital moments within atomic spheres, in second variation, with the spins along c and then along a, and positive where parallel to the atom's spin: Cr −0.030 and −0.030 μB.", "The remaining notes are on the crystal's structure and ground state.", "The crystal comes out as a metal with its U, which suits insulators: a U favours moments, and an order of charges or orbitals that would open a gap can be missed."]}, "run_times": {"this_property": ["r²SCAN single point with force-theorem magnetic anisotropy, 2 runs (14 atoms, 7×7×7 k-mesh, spin-polarised): 28 s and 62 s (14×14×14 k-mesh for the non-self-consistent bands) on 16 vCPUs (AMD EPYC).", "pymatgen, Ewald sums of magnetic dipoles: 1 s on 4 vCPUs (AMD EPYC).", "Together these used 24 vCPU-minutes."]}}